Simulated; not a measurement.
{"formula": "V2RuPt", "space_group": "C2/m", "property": "plasma frequency and Fermi velocity", "method": {"name": "r²SCAN", "program": "The DFT code and BoltzTraP2 26.3.1", "known_error": "In our tests on 28 metals, its plasma frequencies missed the measured ones by 13% in the median and were mostly too high, most of all in the magnets Fe and FeSn, at 1.7 and 2.6 times the measured."}, "notes": ["BoltzTraP2 interpolated the bands from 5654 irreducible k-points. The sums over the Fermi surface are at 300 K, without spin–orbit coupling. The plasma frequency is Drude's, unscreened. All electrons are taken to have one mean free path λ, which isn't calculated. Correlations that make electrons heavier are left out.", "These are the figures of the magnetic order that is given, and can change much with that order."], "caution": "The crystal's structure or ground state is in some doubt; see the notes after the results.", "structure": {"cell": {"a": 8.889, "b": 5.648, "c": 4.416, "beta": 98.21}, "sites": [["V", "8j", 0.1001, 0.2412, 0.2045], ["Ru", "4i", 0.1417, 0, 0.7222], ["Pt", "4i", 0.3572, 0, 0.289]], "relaxed_in": "r²SCAN", "starting_structure": "a calculated one from the Alexandria database"}, "values": {"plasma_frequency_eV": 2.27, "rms_fermi_velocity_1e5_m_per_s": 2.62, "resistivity_times_mean_free_path_1e-16_ohm_m2": 28.6, "lowest_plasma_frequency_eV": 2.01, "highest_plasma_frequency_eV": 2.57, "resistivity_times_mean_free_path_along_best_axis_1e-16_ohm_m2": 21.9, "resistivity_times_mean_free_path_along_worst_axis_1e-16_ohm_m2": 38.1}, "ground_state": {"method": "r²SCAN", "program": "dft", "energy_above_hull_meV_per_atom": 39, "magnetic_order": "antiferromagnetic", "kind_of_order_is_decided_in_this_method": false}, "notes_on_the_results": {"notes": ["The plasma frequency is 2.57 eV along b, 2.19 at 18° from [10−1] and 2.01 at 19° from [101], with a root mean square of 2.27. On their own k-mesh, these sums have 0.39 states per eV and atom at the Fermi level.", "The resistivity times λ is 21.9 × 10⁻¹⁶ Ω m² along b, 30.3 at 19° from [10−1] and 38.1 at 19° from [101], with a harmonic mean of 28.6.", "The remaining notes are on the crystal's structure and ground state.", "The magnetic order is undecided, since the lowest states are too close to rank with confidence. DFT often gives a metal weak moments that the real one lacks, so this one's may not be real."]}, "run_times": {"this_property": ["r²SCAN single point with band energies, 27 runs (16 atoms, 432 k-points, spin-polarised): from 46 s (bands at 102 k-points) to 1.7 min (bands at 320 k-points) on 16 vCPUs (AMD EPYC), summing to 32 min.", "BoltzTraP2, band interpolation and Boltzmann transport, 4 runs (16 atoms, 22 bands): from 4 s (102 irreducible k-points) to 30 s (2,030 irreducible k-points) on 4 vCPUs (AMD EPYC), summing to 47 s.", "BoltzTraP2, band interpolation and Boltzmann transport (16 atoms, 22 bands, 5,654 irreducible k-points): 1.7 min on 32 vCPUs (AMD EPYC).", "Together these used 9.4 vCPU-hours."]}}